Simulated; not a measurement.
{"formula": "Sr2Ca6Au", "space_group": "Fm-3m", "property": "plasma frequency and Fermi velocity", "method": {"name": "r²SCAN", "program": "The DFT code and BoltzTraP2 26.3.1", "known_error": "In our tests on 28 metals, its plasma frequencies missed the measured ones by 13% in the median and were mostly too high, most of all in the magnets Fe and FeSn, at 1.7 and 2.6 times the measured."}, "notes": ["BoltzTraP2 interpolated the bands from 145 irreducible k-points. The sums over the Fermi surface are at 300 K, without spin–orbit coupling. The plasma frequency is Drude's, unscreened. All electrons are taken to have one mean free path λ, which isn't calculated. Correlations that make electrons heavier are left out.", "These are the figures of the magnetic order that is given, and can change much with that order.", "The remaining notes are on the crystal's structure and ground state.", "r²SCAN can give a metal moments that are too large, or that the real one lacks, and can choose the wrong order."], "values": {"plasma_frequency_eV": 3.24, "rms_fermi_velocity_1e5_m_per_s": 4.68, "resistivity_times_mean_free_path_1e-16_ohm_m2": 23.6, "spin_polarisation_of_current_percent": 6}, "structure": {"cell": {"a": 11.554}, "sites": [["Sr", "8c", 0.25, 0.25, 0.25], ["Ca", "24e", 0.2527, 0, 0], ["Au", "4a", 0, 0, 0]], "relaxed_in": "r²SCAN", "starting_structure": "a calculated one from the Alexandria database"}, "ground_state": {"method": "r²SCAN", "program": "dft", "energy_above_hull_meV_per_atom": 23, "magnetic_order": "ferromagnetic"}, "notes_on_the_results": {"notes": ["The mean plasma frequency is 2.36 eV for the majority spin and 2.22 eV for the minority spin, which add in squares. In these sums the two spins have 0.29 and 0.50 states per eV and atom, with root-mean-square velocities of 5.65 and 4.03 × 10⁵ m/s. With one relaxation time, the current's spin polarisation is 6%, in favour of the majority spin."]}, "run_times": {"this_property": ["r²SCAN single point with band energies, 7 runs (9 atoms, 6×6×6 k-mesh, spin-polarised): from 16 s (bands at 16 k-points) to 43 s (bands at 320 k-points) on 16 vCPUs (AMD EPYC), summing to 3.2 min.", "BoltzTraP2, band interpolation and Boltzmann transport, 4 runs (9 atoms, 15 bands): from 4 s (72 irreducible k-points) to 6 s (29 irreducible k-points) on 4 vCPUs (AMD EPYC), summing to 21 s.", "Together these used 53 vCPU-minutes."]}}